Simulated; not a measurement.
{"formula": "NbFe4Zn", "space_group": "F-43m", "property": "optical response and colour of a metal", "method": {"name": "r²SCAN", "program": "dft", "known_error": "In our tests on 21 metals, its reflectance near 633 nm missed the measured one by 4 percentage points in the median, but by 19 to 28 in copper, TiN and AuAl₂, and in an earlier test by 38 in VN."}, "notes": ["The spectrum is that of independent particles, without local fields or spin–orbit coupling. The free electrons' damping isn't calculated, but taken as 0.1 eV. The transitions between bands are smeared by 0.1 eV, and their lifetimes, which would smooth peaks and dips, are left out.", "A reflectance is a flat surface's at normal incidence, and the colour is that of its mirror reflection in daylight. They and ε are means over polarisations. The film is free-standing and has that mean ε, and the sunlight is AM1.5G. The sphere is far smaller than the wavelength, and a value for a range is a mean over photon energy. The dip is the lowest clear local minimum from 390 to 750 nm, and its place is only rough.", "These are the figures of the magnetic order that is given, and can change much with that order. The plasma energy and colour can be far off if the moments are false.", "The lowest plasmon is taken as the first energy at which ε₁ rises through zero with an ε₂ under 2, or under 5 if that zero is sharp. The strongest peak of energy loss can lie far higher. Over 8 eV ε₁ often grazes zero, so the plasmon can be many eV wide, and another zero could have counted. Its energy hasn't been tested against measurement.", "The remaining notes are on the crystal's structure and ground state.", "r²SCAN puts the magnetic metals Cr, Fe and Co too low in energy beside many of their compounds, so one that has been made can seem unstable, most of all where that element is among its competing phases.", "r²SCAN can give a metal moments that are too large, or that the real one lacks, and can choose the wrong order."], "values": {"unscreened_plasma_energy_of_free_electrons_eV": 3.01, "lowest_plasmon_eV": 16.33, "interband_onset_eV": null, "reflectance_percent": {"450 nm": 52, "550 nm": 60, "633 nm": 56, "650 nm": 56}, "permittivity_at_633_nm": {"ε1": 3.2, "ε2": 26}, "dip_in_reflectance": {"wavelength_nm": 440, "reflectance_percent": 52}, "interband_ε2": {"0.5 eV": 66, "0.75 eV": 71, "1 eV": 51, "1.25 eV": 34, "1.5 eV": 38, "2 eV": 27, "3 eV": 20, "5 eV": 9.3}, "colour_CIELAB": {"L*": 81, "a*": -1, "b*": 5, "C*": 5}, "sunlight_absorbed_by_an_opaque_piece_percent": 39, "daylight_through_a_10_nm_film_percent": 18, "absorption_of_a_small_sphere_in_water_um2_per_um3": {"400 to 700 nm": 12, "700 to 1350 nm": 4.0}, "mean_interband_ε2_from_800_to_2500_nm": 52}, "structure": {"cell": {"a": 6.761}, "sites": [["Nb", "4a", 0, 0, 0], ["Fe", "16e", 0.6243, 0.6243, 0.6243], ["Zn", "4c", 0.25, 0.25, 0.25]], "relaxed_in": "r²SCAN", "starting_structure": "a calculated one from the Open Quantum Materials Database"}, "ground_state": {"method": "r²SCAN", "program": "dft", "energy_above_hull_meV_per_atom": 71, "magnetic_order": "ferrimagnetic"}, "notes_on_the_results": {"notes": ["The mean ε₁ first rises through zero at 0.41 eV, but with an ε₂ of 82 that is too damped to count as a plasmon. The lowest zero that is sharp, or has little loss, is the plasmon at 16.33 eV.", "Up to 8 eV, the mean ε₂ of the transitions between bands has a local peak of 5.1 at 7.3 eV. It is already over 1 at 0.3 eV, the lowest energy that is looked at, so no onset is given. A clear window, in which it stays under 1 just above the plasmon, is looked for only where the plasmon lies under 5 eV.", "The absorption of a small sphere of it in water has no strong, clear peak between 0.5 and 5 eV, but rises to 55 μm² per μm³ by 5 eV. The sphere's plasmon needs ε₁ near −3.5 and a small ε₂."]}, "run_times": {"this_property": ["r²SCAN single point with independent-particle optics (6 atoms, 11×11×11 k-mesh, 51 empty bands, k·p interpolation between the k-points, spin-polarised): 6.0 min on 4 vCPUs (AMD EPYC)."]}}